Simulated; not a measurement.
{"formula": "K2Ca2IrO6", "space_group": "C2/m", "property": "refractive index and optical absorption", "method": {"name": "r²SCAN by independent particles, moved to HSE06's gap, without excitons, local fields, phonons or spin–orbit coupling", "program": "dft", "known_error": "We have no test on magnets, and in our tests on 54 other crystals with direct gaps over 1.2 eV, it missed the refractive index measured below the gap by 3% on average."}, "notes": ["Spin–orbit coupling, which is left out, may change the gap and this spectrum.", "The onsets share the error of HSE06's gap. In our one test on a magnet of a 4d or 5d metal HSE06's gap was about 2 eV wider than the measured one, and in 44 magnetic insulators of 3d metals it missed by 0.7 eV on average.", "The remaining notes are on the crystal's structure and ground state.", "With spin–orbit coupling a gap in r²SCAN is usually too narrow, so it needn't be nearer the real one than the gap without.", "The magnetic orders were compared without spin–orbit coupling, which is strong on Ir, and can change which is lowest.", "r²SCAN can choose the wrong magnetic order, or give one to a crystal that really has none."], "caution": "Some of these results are doubtful; see the notes after them.", "structure": {"cell": {"a": 5.801, "b": 9.75, "c": 6.47, "beta": 107.09}, "sites": [["K", "4g", 0, 0.1699, 0], ["Ca", "4h", 0, 0.3366, 0.5], ["Ir", "2c", 0, 0, 0.5], ["O", "4i", 0.2194, 0, 0.3216], ["O", "8j", 0.1985, 0.1445, 0.6758]], "relaxed_in": "r²SCAN", "starting_structure": "a calculated one from the Alexandria database"}, "values": {"refractive_index_at_long_wavelengths": 2.03, "electronic_permittivity": 4.12, "refractive_index_at_589_nm": 2.22, "refractive_index_at_589_nm_by_polarisation": {"nearly perpendicular to the ab plane": 2.09, "at 4° from a": 2.23, "along b": 2.35}, "birefringence_at_long_wavelengths": 0.145, "birefringence_at_589_nm": 0.264, "abbe_number": null, "onset_of_direct_absorption_at_1_per_μm_eV": 2.47, "onset_above_band_gap_eV": 0.03, "onset_of_direct_absorption_at_10_per_μm_eV": 2.54, "direct_absorption_at_589_nm_per_μm": 0, "efficiency_of_an_ideal_solar_cell_0.5_μm_thick_by_direct_absorption_percent": 9.5}, "ground_state": {"method": "r²SCAN", "program": "dft", "energy_above_hull_meV_per_atom": 7, "magnetic_order": "antiferromagnetic"}, "notes_on_the_results": {"notes": ["Every transition is moved up by 1.23 eV, which makes the least direct gap 2.45 eV, as in HSE06. That is also its band gap, to within 0.02 eV.", "The transition across r²SCAN's least direct gap is weak: its Kane energy 2|p|²/m is 0.01 eV, as a mean over polarisations. No transition at that point up to 3.0 eV higher has a mean Kane energy of 1 eV. But absorption is strong just above that gap, so the transition across the least direct gap doesn't describe the edge.", "Some polarisation reaches 1 per μm at 2.46 eV, and at 2.56 eV all of them do, a spread of 0.10 eV. The first polarisation lies along b and the last perpendicular to the ab plane, 90° apart.", "Up to 9 eV, the mean ε₂, smoothed by 0.1 eV, has 5 peaks, of which the lowest in energy and the most prominent are 2.7 at 2.6 eV, 9.5 at 3.8 eV, 6.4 at 7.2 eV and 7.8 at 8.8 eV.", "The mean index rises by 0.5086 from 656 to 486 nm, for an Abbe number of 2.4, which doesn't count, since the crystal absorbs at or near those wavelengths.", "Sunlight (AM1.5G) offers 6.9 mA/cm² above the band gap of 2.44 eV, of which a film 500 nm thick on a mirror, with no reflection at its front, absorbs 4.8. With only the radiative loss of a perfect absorber with that gap, a film's efficiency would be 9.5%. That is as uncertain as the absorption near the edge.", "The shift exceeds the gap that it corrects, so the strength of the absorption near the edge is uncertain. Where that absorption is strong, the index is uncertain too, even at long wavelengths. In a magnet one shift for all transitions is crude, and those within an ion's own shell, which colour many such crystals, are missing. If p, d or f levels of Ir form a band edge, spin–orbit coupling mixes them, which can brighten a weak or forbidden transition, though not one that parity forbids, and can shrink the spread between polarisations.", "The remaining notes are on the crystal's structure and ground state.", "Without a U, the gap in r²SCAN of a compound with moments on an open d shell can be several times too narrow."]}, "run_times": {"this_property": ["HSE06 single point with band energies (22 atoms, 30 k-points, bands at 7 k-points, spin-polarised): 72 s on 16 vCPUs (AMD EPYC).", "r²SCAN single point with independent-particle optics (22 atoms, 120 k-points, 30-point k-mesh for the optics, 193 bands, k·p interpolation between the k-points, spin-polarised): 81 s on 16 vCPUs (Intel Xeon).", "r²SCAN single point with independent-particle optics (22 atoms, 120 k-points, 1 k-point for the optics, 60 empty bands, spin-polarised): 63 s on 16 vCPUs (Intel Xeon).", "Together these used 58 vCPU-minutes."]}}